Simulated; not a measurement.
{"formula": "Ca4Ni4Ge3", "space_group": "Cmcm", "property": "surface energy and work function", "of": {"face": "(1 0 0)", "termination": "Ca4Ni4Ge3, with Ca4Ni4Ge3 at 2.07 Å beneath it as cut"}, "method": {"name": "r²SCAN on a slab", "program": "dft", "known_error": "In our r²SCAN tests, work functions were 0.2 eV too low on average and up to 0.7 (37 faces of 16 crystals), and five elements' mean surface energies within 21% of measurement; compounds' are untested."}, "notes": ["The slab has no spin, so any moment that Ni would take up at the face is left out.", "The surface stress is rough: in our test on one face of a metal, it went from 0.8 to 1.9 N/m with the mesh and the thickness.", "The slab is bare and stoichiometric. A learned potential (PET-OMat) chose its cut and starting positions, from which r²SCAN relaxed it. A reconstruction may have been missed, and no other thickness was tried."], "values": {"surface_energy_J_per_m2": 1.17, "work_function_eV": 3.32, "tensile_surface_stress_averaged_over_directions_N_per_m": 1.1, "outer_atoms_move_out_from_slab_middle_A": {"Ca": {"least": 0.07, "greatest": 0.3}, "Ge": {"least": -0.1, "greatest": 0.25}, "Ni": -0.2}}, "structure": {"cell": {"a": 4.151, "b": 10.354, "c": 19.668}, "sites": [["Ca", "4a", 0, 0, 0], ["Ca", "4c", 0, 0.2697, 0.25], ["Ca", "8f", 0, 0.4427, 0.6501], ["Ni", "8f", 0, 0.1556, 0.6426], ["Ni", "8f", 0, 0.2715, 0.5338], ["Ge", "4c", 0, 0.9669, 0.25], ["Ge", "8f", 0, 0.2846, 0.0869]], "relaxed_in": "r²SCAN", "starting_structure": "a calculated one from the Materials Project", "slab": {"atoms": 110, "thickness_A": 10.4, "surface_cell": {"a": 10.35, "b": 19.67, "gamma": 90.0}}}, "ground_state": {"method": "r²SCAN", "program": "dft", "energy_above_hull_meV_per_atom": 0, "magnetic_order": "none"}, "notes_on_the_results": {"notes": ["The cut breaks 13.7 Ca–Ge (2.91 to 3.49 Å), 11.8 Ca–Ni (3.03 to 3.22 Å), 7.9 Ca–Ca (3.61 to 3.66 Å), 7.9 Ni–Ge (2.40 to 2.43 Å) and 2.0 Ni–Ni (2.50 Å) bonds per nm², for the two new faces together."]}, "run_times": {"this_property": ["The learned potential PET-OMat, first guess at the structure, which DFT may not use (22 atoms): 12 s on 4 vCPUs (Intel Xeon).", "The learned potential PET-OMat, screening and relaxations of candidate slabs, 3 runs (at most 112 atoms): from 48 s (1 face) to 3.0 min (13 faces) on 16 vCPUs (AMD EPYC), summing to 5.0 min.", "r²SCAN relaxation in a fixed cell, 3 runs (cell with vacuum): from 58 s (22 atoms, 81 k-points, 5 steps) to 2.7 min (110 atoms, 8 k-points, 4 steps) on 16 vCPUs (AMD EPYC), summing to 5.5 min.", "r²SCAN single point, 2 runs: 1.7 min (22 atoms, 546 k-points) and 3.4 min (44 atoms, 42 k-points, cell with vacuum) on 4 vCPUs.", "r²SCAN single point, 4 runs: from 63 s (22 atoms, 784 k-points) to 3.0 min (22 atoms, 576 k-points) on 16 vCPUs (AMD EPYC), summing to 7.4 min.", "Together these used 5.1 vCPU-hours.", "These runs were for 3 cuts of its faces together."]}}